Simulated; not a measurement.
{"formula": "HgCl", "space_group": "I4/mmm", "property": "the electronic and static permittivities, Born charges and optical vibrations at Γ", "method": {"name": "the dielectric response, starting from the crystal as relaxed in B3LYP", "program": "our DFT code", "run_in": "B3LYP", "as_run": ["Our DFT code calculated the response to a field and the vibrations at Γ by perturbation theory in B3LYP, for the relaxed crystal."], "by_quantity": ["birefringence: B3LYP, of the electrons alone, at long wavelengths; in size", "refractive index: B3LYP, of the electrons alone, at long wavelengths"], "in_general": "Perturbation theory gives the electronic permittivity and, except in most magnets, the Born charges. Where it can't take the ground state's functional, another stands in. Harmonic vibrations give the ions' part. Against measurements, r²SCAN's electronic permittivity was typically 5% off (HSE06's 2%), at worst 31% high or 66% low, and the top frequency 3%. Across 120 crystals, r²SCAN's static permittivity was typically 4% off below 20, and 21% above. Our DFT code gives the electrons' response and force constants. A repeat uses VASP. Our own scripts take slopes where runs give only forces or Berry phases, impose symmetry and sum rules, find the modes, and apply Gonze and Lee's formulas."}, "notes": ["Our DFT code calculated the response to a field and the vibrations at Γ by perturbation theory in B3LYP, for the relaxed crystal."], "caution": "Some of these results are doubtful; see the notes after them.", "structure": {"cell": {"a": 4.908, "c": 11.139}, "sites": [["Hg", "4e", 0, 0, 0.1165], ["Cl", "4e", 0, 0, 0.3342]], "relaxed_in": "B3LYP", "starting_structure": "a measured one from the Crystallography Open Database"}, "values": {"electronic_permittivity": 3.75, "static_permittivity": 13.7, "refractive_index": 1.936, "birefringence": 0.644, "lowest_optical_vibration_at_Γ_in_cm⁻¹": 35, "highest_vibration_at_Γ_without_the_longitudinal_shift_in_cm⁻¹": 280, "highest_vibration_at_Γ_with_the_longitudinal_shift_in_cm⁻¹": 294}, "notes_on_the_results": {"notes": ["Electronic permittivity ε∞, with the ions held: 2.88 in the plane of a and b and 5.48 along c, with a mean of 3.75. Well below the gap and above the vibrations, the mean gives a refractive index of 1.936, and the birefringence is 0.644, with the higher index for a field along c.", "Born charges in e, as means over directions: Hg +1.44 (principal values +0.96, +0.96 and +2.40), Cl −1.44 (principal values −2.40, −0.96 and −0.96).", "Static permittivity, with the ions free and the cell held: 16.6 in the plane of a and b and 7.78 along c, with a mean of 13.7. Of the 9.92 that the ions add to the mean, 9.15 comes from the vibration at 41 cm⁻¹ (kinetic energy 85% Cl and 15% Hg). The polar vibrations' mean frequency, weighted by what each adds and taken over inverse squares, is 42 cm⁻¹.", "Optical vibrations at Γ, without the longitudinal shift, in cm⁻¹: 35 (×2), 41* (×2), 108 (×2), 152, 247*, 280. Those marked * are infrared-active. The lowest one's kinetic energy is 88% Hg and 12% Cl, and the highest one's 73% Cl and 27% Hg. With the field that a long polar wave brings, the highest frequency in any direction is 294 cm⁻¹, and that vibration's kinetic energy is 85% Cl and 15% Hg."], "on_the_method": {"caveats": ["Its layers, chains or molecules are all but unbound in this functional, so its volume probably depends on where the relaxation stopped."]}}, "run_times": {"this_calculation": ["Our DFT code, B3LYP DFPT Γ-point phonons with their ground state (4 atoms, 75 k-points): 80 s on 16 vCPUs (Intel Xeon).", "Our DFT code, B3LYP single point (4 atoms, 3×3×3 k-mesh): 5 s on 16 vCPUs (Intel Xeon).", "Our DFT code, B3LYP DFPT permittivity and Born charges with their ground state, 2 runs (4 atoms): 33 s (3×3×3 k-mesh) and 1.7 min (75 k-points) on 16 vCPUs.", "Together these used 58 vCPU-minutes."]}}